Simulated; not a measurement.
{"property": "formation energy of a vacancy, by several methods", "host": "SrO", "host_structure": "rock-salt", "defect": "neutral vacancy of O", "charge": 0, "unpaired_electrons": 0, "definition": "The energy to take one atom of O out of the crystal and into half a free O₂ molecule in its triplet, which each method calculates in a box of 11 Å at Γ, with no empirical correction. The vacancy was relaxed from one slightly shaken start, and no other form or spin was sought. The neutral state needn't be the stable one.", "in_every_method": "The structures are r²SCAN's, in fixed supercells on the host's r²SCAN lattice, and the other methods' values are at those. A method shares the doubts of those that it builds on. There is no zero-point, thermal or spin–orbit term, and the two functionals have no added dispersion term. The values are for supercells with no spin polarisation, and a state with opposite moments on two parts of the defect can be lower.", "check_against_measurements": "The measured energies are few and unsure, and were converted to these references. Those of O vacancies are in MgO, SrO, BaO, Cu₂O and ThO₂, where ThO₂'s is of an ionised vacancy, and the methods agree far better with each other than with MgO's, BaO's and ThO₂'s. Those of F centres are in CsCl, CsBr and CsI.", "methods": [{"method": "r²SCAN", "program": "dft", "how": "Plane-wave PAW DFT at 520 eV, in 216 sites. The structures were relaxed with Γ alone, and the value is from single points with one mean-value k-point.", "known_error": "It missed 5 measured O vacancies by 0.98 eV on average (at worst 1.89 too low), and 3 F centres by 0.27.", "formation_energy_eV": 6.89}, {"method": "HSE06", "program": "dft", "how": "r²SCAN's value, plus the change from r²SCAN to HSE06 in self-consistent single points, in 64 sites at 520 eV with one mean-value k-point.", "known_error": "It missed 5 measured O vacancies by 1.25 eV on average (at worst 2.31 too low), and 3 F centres by 0.53.", "formation_energy_eV": 6.45}, {"method": "RPA+ on r²SCAN's orbitals", "program": "dft", "how": "r²SCAN's value, plus the change from r²SCAN to exact exchange with random-phase correlation and a local short-range correction, evaluated once on r²SCAN's orbitals. That is for the whole cell of 64 sites at 500 eV, without the cores' correlation, at the one k-point (½, ½, 0).", "known_error": "It missed 5 measured O vacancies by 0.90 eV on average (at worst 1.82 too low), and 3 F centres by 0.13.", "formation_energy_eV": 6.79, "each_run_with_its_scf": ["18.5 minutes on 32 vCPUs, with 17 GiB", "10.8 minutes on 32 vCPUs, with 15 GiB", "0.5 minutes on 32 vCPUs, with 3 GiB"]}, {"method": "RPA+ on HSE06's orbitals", "program": "dft", "how": "HSE06's value, plus the change from HSE06 to exact exchange with random-phase correlation and a local short-range correction, evaluated once on HSE06's orbitals. That is for the whole cell of 64 sites at 500 eV, without the cores' correlation, at the one k-point (½, ½, 0).", "known_error": "It missed 5 measured O vacancies by 0.86 eV on average (at worst 1.76 too low), and 3 F centres by 0.12.", "formation_energy_eV": 6.85, "each_run_with_its_scf": ["15.0 minutes on 32 vCPUs, with 20 GiB", "36.8 minutes on 32 vCPUs, with 17 GiB", "1.1 minutes on 32 vCPUs, with 3 GiB"]}, {"method": "CCSD(T) embedded in RPA+", "program": "dft", "how": "The value in RPA+ on HSE06's orbitals, plus the change when coupled cluster with singles, doubles and perturbative triples replaces it for 56 electrons on and around 1 O and 6 Sr in the perfect crystal, and for the same region with its defect, in the same cell and at the same k-point. It keeps about 8 to 11 virtual natural orbitals for each occupied one, with an MP2 correction for more. The rest of the crystal stays in RPA+. The molecule is wholly in CCSD(T).", "known_error": "It missed 5 measured O vacancies by 0.84 eV on average (at worst 1.71 too low), and 3 F centres by 0.05. More virtual orbitals raised MgO's by 0.03 eV, but a Schottky pair's in NaCl by 0.27. No larger region was tried, and it could move a value by tenths of an eV.", "formation_energy_eV": 7.0, "each_run_with_its_scf_and_rpa": ["81.3 minutes on 32 vCPUs, with 30 GiB", "29.2 minutes on 32 vCPUs, with 27 GiB", "1.1 minutes on 32 vCPUs, with 3 GiB", "3.3 minutes on 32 vCPUs, with 8 GiB"]}], "warnings_in_those_runs": {"correlation_precision": "With these settings, the correlated method runs partly below double precision."}, "structures": {"about": "r²SCAN's places in the smaller cell, in Å, of the atoms near the change, in the perfect crystal and then with each defect. A star marks CCSD(T)'s region.", "unit_cell_ang": [[5.16, 0.0, 0.0], [0.0, 5.16, 0.0], [0.0, 0.0, 5.16]], "supercell_ang": [[10.321, 0.0, 0.0], [0.0, 10.321, 0.0], [0.0, 0.0, 10.321]], "atoms": ["O* 0.00 0.00 0.00 → absent", "Sr* -2.58 0.00 0.00 → -2.65 0.00 0.00", "Sr* 0.00 0.00 2.58 → 0.00 0.00 2.65", "Sr* 0.00 2.58 0.00 → 0.00 2.65 0.00", "Sr* 0.00 0.00 -2.58 → 0.00 0.00 -2.65", "Sr* 0.00 -2.58 0.00 → 0.00 -2.65 0.00", "Sr* 2.58 0.00 0.00 → 2.65 0.00 0.00"]}, "run_times": ["r²SCAN relaxation of the crystal, in the DFT code (8 atoms): 11 s on 16 vCPUs (AMD EPYC).", "r²SCAN relaxation, in the DFT code, 3 runs (2 to 215 atoms): 8 to 45 s each on 16 vCPUs (AMD EPYC).", "r²SCAN single point, in the DFT code, 5 runs (2 to 216 atoms): 7 to 74 s each on 16 vCPUs (AMD EPYC).", "HSE06 single point, in the DFT code, 3 runs (2 to 64 atoms): 15 to 42 s each on 16 vCPUs (AMD EPYC).", "RPA+ single point, in the DFT code, 6 runs (2 to 64 atoms): 34 to 2,211 s each on 32 vCPUs (Intel Xeon).", "CCSD(T) within RPA+ single point, in the DFT code, 3 runs (2 to 64 atoms): 201 to 4,884 s each on 32 vCPUs (Intel Xeon)."]}